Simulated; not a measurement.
{"formula": "Cd2SnGeP4", "space_group": "I-4", "property": "point defect", "of": {"defect": "Sb on Sn's site"}, "method": {"name": "r²SCAN supercell at one k-point, searched from several starting structures in PBEsol, corrected for its size, and set against HSE06's band edges", "program": "VASP 6.6.1, with our DFT code for the band edges and the permittivity, and pydefect 0.10.1 for the correction", "known_error": "Twenty donors' levels were 0.15 eV from measured ones on average, but the seven deeper than 0.1 eV were 0.4 off and the worst 1.4; formation energies were 0.5 eV off for Schottky and Frenkel pairs, nearly all in halides, and a like calculation of neutral oxygen vacancies was 0.8 eV off."}, "notes": ["Charges from +1 to −1 were calculated, in a supercell of 48 atoms whose images lie 10.8 Å apart. There, at one mean-value k-point, away from Γ, VASP relaxed ten defect structures with PBEsol, and then, with r²SCAN, the best at each charge that the defect held. A relaxation stops, often at its first step in the second functional, once it is predicted to gain under 4 meV more in the first or 8 meV in the second, and that gain is counted. One that runs out of steps may have up to 50 meV left. The size correction (after Kumagai and Oba) uses a static permittivity of 13.4.", "Only the nearest neighbours are listed, so longer bonds may be left out."], "caution": "Some of these results are doubtful; see the notes after them.", "values": {"host_band_gap_eV": 1.4, "stable_charges": [1, 0], "transition_levels": [{"charges": "+1/0", "above_valence_band_eV": 1.26, "below_conduction_band_eV": 0.13}], "formation_energy_with_fermi_level_at_valence_band_top_eV": {"+1": 0.19, "0": 1.46, "-1": 2.97}, "formation_energy_with_fermi_level_in_mid_gap_eV": 0.89, "growth_for_these_energies": {"favours_the_defect": "most", "chemical_potentials_from_elements_at_0_K_eV": {"Sb": 0.0, "Sn": -0.1}, "in_equilibrium_with": ["elemental Sb", "solid CdSnP₂ from the Materials Project", "solid CdP₂ from the Materials Project"]}, "unpaired_electrons": {"+1": 0, "0": 1}}, "structure": {"cell": {"a": 5.845, "c": 11.227}, "sites": [["Cd", "2a", 0, 0, 0], ["Cd", "2c", 0, 0.5, 0.25], ["Sn", "2b", 0, 0, 0.5], ["Ge", "2d", 0, 0.5, 0.75], ["P", "8g", 0.2293, 0.2649, 0.6309]], "relaxed_in": "r²SCAN", "starting_structure": "a calculated one from the Open Quantum Materials Database"}, "ground_state": {"method": "r²SCAN", "program": "our DFT code", "energy_above_hull_meV_per_atom": 4, "magnetic_order": "none"}, "notes_on_the_results": {"notes": ["Aligned by the mean electrostatic potential, HSE06's valence-band top lies 0.25 eV below r²SCAN's, and its conduction-band bottom 0.13 eV above r²SCAN's, whose gap is 1.01 eV with the supercell's settings. These values leave out spin–orbit coupling, which hardly changes the ground state's gap. Unless it is said below, a deep level stays put while those edges move, so its depth changes by that edge's shift.", "No negative state was found to be stable in the gap (though the crossing (0/−1) lies only 0.12 eV inside the conduction band).", "At a charge of +1, it has 4 P at 2.52 Å, where Sn had 4 P at 2.52 Å. At a charge of 0, with one unpaired electron and 78% of the atoms' spin on four P and one Sb, it has 4 P at 2.57 to 2.61 Å, where Sn had 4 P at 2.52 Å.", "These energies put the crystal 4 meV per atom above its competing phases of other formulas, which is within the functional's error, so it is taken as level with them, which narrows the chemical potentials' range or fixes them.", "These further numbers aren't settled. At a charge of 0 the search for a trapped electron found one that is bound by 0.19 eV, but only 20% of it lies on its leading atom. The distortion that traps the electron costs 0.22 eV, so that its light would peak at 0.99 eV.", "The remaining notes are on the crystal's structure and ground state.", "At its size, the gap in r²SCAN is typically 20 to 40% too narrow, by our tests, and can be under half the real one."]}, "run_times": {"this_property": ["Our DFT code, r²SCAN single point (8 atoms, 4×4×4 k-mesh): 6 s on 4 vCPUs (Intel Xeon 6975P-C).", "Our DFT code, HSE06 single point with band energies (8 atoms, 75 k-points, bands at 3 k-points): 63 s on 16 vCPUs (AMD EPYC).", "Our DFT code, r²SCAN single point with band energies (8 atoms, 5×5×5 k-mesh, bands at 4 k-points): 11 s on 4 vCPUs (AMD EPYC).", "Our DFT code, r²SCAN DFPT Γ-point phonons, permittivity and Born charges with their ground state (8 atoms, 128 k-points, further k-points of its own for the field's response): 97 s on 16 vCPUs (AMD EPYC).", "pydefect, finite-size charge corrections, 12 runs: 2 to 3 s each on 4 vCPUs, summing to 25 s.", "Its runs, timed or not, include those on the perfect crystal, and any on an element, but not those behind its hull of competing phases."]}}